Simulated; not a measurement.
{"formula": "TiS3", "space_group": "P2_1/m", "property": "point defect", "of": {"defect": "interstitial H"}, "method": {"name": "HSE06 supercell at one k-point, with the atoms held where r²SCAN+rVV10 left them after a search in PBEsol, and corrected for its size", "program": "VASP 6.6.1, with our DFT code for the band gap and the permittivities, and pydefect 0.10.1 for the correction", "known_error": "Hydrogen's levels were 0.09 eV from measured ones on average in eight semiconductors."}, "notes": ["Charges from +1 to −1 were calculated, in a supercell of 48 atoms whose images lie 9.6 Å apart. There, at one mean-value k-point, away from Γ, VASP relaxed twelve defect structures with PBEsol, and then, with r²SCAN+rVV10, the best at each charge that the defect held. A relaxation stops, often at its first step in the second functional, once it is predicted to gain under 4 meV more in the first or 8 meV in the second, and that gain is counted. One that runs out of steps may have up to 50 meV left. The size correction (after Kumagai and Oba) uses a static permittivity of 7 to 21 by axis, from our DFT code's perturbation theory with r²SCAN. That functional gives this crystal a direct gap of only 0.52 eV, so the permittivity is a rough one, from a coarse k-mesh that avoids the points of high symmetry.", "Only its likeliest places were calculated, so a lower one may have been missed. Only the nearest neighbours are listed, so longer bonds may be left out.", "A shallow level's depth isn't the hybrid's own, since the model takes its mass and permittivity from the study in r²SCAN."], "caution": "The crystal's structure or ground state is in some doubt; see the notes after the results.", "values": {"host_band_gap_eV": 1.09, "stable_charges": [1, 0], "transition_levels": [{"charges": "+1/0", "above_valence_band_eV": 1.0, "below_conduction_band_eV": 0.09, "kind": "shallow donor"}]}, "structure": {"cell": {"a": 4.996, "b": 3.403, "c": 8.818, "beta": 97.44}, "sites": [["Ti", "2e", 0.2155, 0.25, 0.3476], ["S", "2e", 0.0293, 0.25, 0.822], ["S", "2e", 0.6227, 0.25, 0.8254], ["S", "2e", 0.7381, 0.25, 0.4498]], "relaxed_in": "r²SCAN+rVV10", "starting_structure": "a measured one from the Crystallography Open Database"}, "ground_state": {"method": "r²SCAN+rVV10", "program": "our DFT code", "energy_above_hull_meV_per_atom": 0, "magnetic_order": "none"}, "notes_on_the_results": {"notes": ["VASP then ran HSE06 on two of the defect's structures and on the perfect cell, with the atoms held. Those are the states that were stable in r²SCAN or might become so, and the hybrid hasn't tested any other charge. The valence-band top is the perfect cell's highest level, moved by r²SCAN's step from its k-point to the true top, and the gap of 1.1 eV is HSE06's by our DFT code.", "As the Fermi level rises through the gap, the defect's charge goes from +1 to 0. (+1/0) is shallow: no deeper state of its electron was found, and a hydrogen-like model with a calculated band mass of 0.86 free-electron masses binds it by roughly 0.085 eV. No negative state was found to be stable in the gap.", "Counting from the valence-band top, the study from r²SCAN+rVV10's energies, in the same gap, has (+1/0) shallow, about 0.085 eV from the conduction-band bottom by a hydrogen-like model.", "At a charge of +1, it has 1 S at 1.37 Å.", "The remaining notes are on the crystal's structure and ground state.", "Learned potentials relaxed some other structures of this formula and put them higher, and DFT didn't calculate them, so one may still be lower.", "In r²SCAN+rVV10, a gap as narrow as this crystal's is often half the real one, or less."]}, "run_times": {"this_property": ["Our DFT code, r²SCAN single point, 2 runs (8 atoms): 4 s (72 k-points) and 7 s (288 k-points) on 4 vCPUs.", "Our DFT code, r²SCAN single point with band energies, 4 runs (8 atoms, 150 k-points): from 5 s (bands at 4 k-points) to 11 s (bands at 244 k-points) on 4 vCPUs, summing to 31 s.", "Our DFT code, HSE06 single point with band energies (8 atoms, 120 k-points, bands at 2 k-points): 48 s on 16 vCPUs (AMD EPYC).", "Our DFT code, r²SCAN DFPT permittivity and Born charges with their ground state (8 atoms, 70 k-points): 3.3 min on 4 vCPUs (Intel Xeon 6975P-C).", "Our DFT code, r²SCAN DFPT Γ-point phonons with their ground state (8 atoms, 70 k-points): 9.9 min on 4 vCPUs (Intel Xeon 6975P-C).", "pydefect, finite-size charge corrections, 13 runs: 2 to 3 s each on 4 vCPUs (AMD EPYC), summing to 27 s.", "Its runs, timed or not, include those on the perfect crystal, and the semilocal search for the defect's structures."]}}